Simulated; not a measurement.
{"series": "Er on Sn's site in different crystals", "what_changes": "the host, in order of its band gap", "about": "These values are gathered from the members' own records, and the series may have further members that aren't given here. A pair of members is compared in the methods that have both. The methods disagree on it if two put it in opposite orders, each by more than any stated margin, and it's otherwise too close to tell if one is within that margin. Signs are counted likewise. A percentage is null where the mean size is within the margin. Agreement between methods doesn't show that they're right.", "quantities": [{"quantity": "the donor level, at which it stops being positive, in eV below the conduction-band bottom", "methods_and_checks": ["Each member is one guest atom in a supercell at one k-point, corrected for the cell's size, and usually by a larger cell in r²SCAN, which in narrow gaps has four. With VASP its structures were searched for in PBEsol and relaxed in r²SCAN, with rVV10 where that is named. The hybrids HSE06 and DD-RSH-CAM, in our DFT code, start mainly from those and from each other's, and r²SCAN's levels are set against HSE06's band edges, so the three aren't independent. Spin–orbit coupling is left out. Where an element has several sites, members may be on different ones. A value that isn't settled is left out, and the members' own records have further doubts. On 104 measured levels r²SCAN was 14% of the gap off on average, which passed our mark. It missed on 3d metals on a site and in Ge. On 105 measured levels HSE06 was 13% of the gap off on average, which passed our mark. It missed on 3d metals on a site, on interstitials and in Ge. On 98 measured levels DD-RSH-CAM was 16% of the gap off on average, which passed our mark. It missed on 3d metals on a site, on interstitials, in Ge, on single acceptors, on interstitial hydrogen and on 3d metals. The tests of the method as it's run here weren't blind: the calculation, and our rules for which values count, were refined after results on those cases had been seen, though nothing was fitted to them. In earlier blind tests against measurement, all three passed our mark on hydrogen and missed it on single donors, and r²SCAN passed it on 3d metals and missed it on single acceptors. A level in the gap is never negative, so the tally of signs says nothing here."], "members": [{"member": "SnO (P4/nmm)", "note": "A hydrogen-like model gives it in each method. Its 4f electrons are held in the core.", "r²SCAN+rVV10": 0.01, "HSE06": 0.01, "DD-RSH-CAM": 0.01}, {"member": "SnO2 (P4_2/mnm)", "note": "None is counted, though there may be one, in r²SCAN. Its 4f electrons are held in the core. In DD-RSH-CAM a state came from a start with a further trapped hole, which r²SCAN wasn't given.", "HSE06": 2.75, "DD-RSH-CAM": 2.67}, {"member": "Zn2SnO4 (P4_122)", "note": "It is (+1/−1) in HSE06. It isn't settled in r²SCAN. Its 4f electrons are held in the core.", "HSE06": 2.53, "DD-RSH-CAM": 2.91}], "agreement": {"margin": 0.05, "all methods": {"on_each_member's_sign": {"agree": 2, "disagree": 0, "too_close_to_tell": 1}, "on_each_pair's_order": {"agree": 2, "disagree": 1}}, "DD-RSH-CAM against HSE06": {"on_each_member's_sign": {"agree": 2, "disagree": 0, "too_close_to_tell": 1}, "on_each_pair's_order": {"agree": 2, "disagree": 1}, "mean_difference": 0.1, "mean_absolute_difference_as_percent_of_the_mean_size": 8.7, "mean_absolute_difference_in_changes_between_members_as_percent_of_their_mean_size": 16.8}}}, {"quantity": "the acceptor level, at which it turns negative, in eV above the valence-band top", "methods_and_checks": ["Each member is one guest atom in a supercell at one k-point, corrected for the cell's size, and usually by a larger cell in r²SCAN, which in narrow gaps has four. With VASP its structures were searched for in PBEsol and relaxed in r²SCAN, with rVV10 where that is named. The hybrids HSE06 and DD-RSH-CAM, in our DFT code, start mainly from those and from each other's, and r²SCAN's levels are set against HSE06's band edges, so the three aren't independent. Spin–orbit coupling is left out. Where an element has several sites, members may be on different ones. A value that isn't settled is left out, and the members' own records have further doubts. On 104 measured levels r²SCAN was 14% of the gap off on average, which passed our mark. It missed on 3d metals on a site and in Ge. On 105 measured levels HSE06 was 13% of the gap off on average, which passed our mark. It missed on 3d metals on a site, on interstitials and in Ge. On 98 measured levels DD-RSH-CAM was 16% of the gap off on average, which passed our mark. It missed on 3d metals on a site, on interstitials, in Ge, on single acceptors, on interstitial hydrogen and on 3d metals. The tests of the method as it's run here weren't blind: the calculation, and our rules for which values count, were refined after results on those cases had been seen, though nothing was fitted to them. In earlier blind tests against measurement, all three passed our mark on hydrogen and missed it on single donors, and r²SCAN passed it on 3d metals and missed it on single acceptors. A level in the gap is never negative, so the tally of signs says nothing here."], "members": [{"member": "SnO (P4/nmm)", "note": "None is counted, though there may be one, in each method. Its 4f electrons are held in the core."}, {"member": "SnO2 (P4_2/mnm)", "note": "It rests on a trapped carrier's orbital in r²SCAN. Its 4f electrons are held in the core. In DD-RSH-CAM a state came from a start with a further trapped hole, which r²SCAN wasn't given.", "r²SCAN": 0.86, "HSE06": 0.5, "DD-RSH-CAM": 1.75}, {"member": "Zn2SnO4 (P4_122)", "note": "It is (+1/−1) in HSE06. It rests on a trapped carrier's orbital in r²SCAN. Its 4f electrons are held in the core.", "r²SCAN": 0.94, "HSE06": 0.78, "DD-RSH-CAM": 1.88}], "agreement": {"margin": 0.05, "all methods": {"on_each_member's_sign": {"agree": 2, "disagree": 0}, "on_each_pair's_order": {"agree": 1, "disagree": 0}}, "HSE06 against r²SCAN": {"on_each_member's_sign": {"agree": 2, "disagree": 0}, "on_each_pair's_order": {"agree": 1, "disagree": 0}, "mean_difference": -0.26, "mean_absolute_difference_as_percent_of_the_mean_size": 28.9, "mean_absolute_difference_in_changes_between_members_as_percent_of_their_mean_size": 250.0}, "DD-RSH-CAM against r²SCAN": {"on_each_member's_sign": {"agree": 2, "disagree": 0}, "on_each_pair's_order": {"agree": 1, "disagree": 0}, "mean_difference": 0.915, "mean_absolute_difference_as_percent_of_the_mean_size": 101.7, "mean_absolute_difference_in_changes_between_members_as_percent_of_their_mean_size": 62.5}}}, {"quantity": "formation energy from the elements at 0 K, with the Fermi level in mid-gap, in eV", "methods_and_checks": ["The guest comes from its element at 0 K, and any atom that it replaces returns to its own, so no compound limits their chemical potentials. The Fermi level is in the middle of HSE06's gap, and each method has its own lowest charge there. The elements have r²SCAN's structures and magnetic orders in each method, but for weak moments and moves worth under 0.05 eV, and any change that r²SCAN found in a larger supercell is added in each. Unless it's noted otherwise, the r²SCAN and rev-vdW-DF2 values are VASP's, shifted by our DFT code's difference from it on single points in r²SCAN. The HSE06 value comes from the same code and supercells as its levels, with no dispersion forces. The rev-vdW-DF2 value comes from single points in VASP on r²SCAN's structures and spins, at each charge within 0.5 eV of the lowest in r²SCAN. HSE06's and rev-vdW-DF2's formation energies haven't been checked against measurements."], "members": [{"member": "SnO (P4/nmm)", "note": "The shift of VASP's values is 0.27 eV upwards. The 4f electrons of Er are held in the core, in the metal too, which may move all these values alike by some tenths of an eV. Its 4f electrons are held in the core.", "r²SCAN+rVV10": -3.77, "HSE06": -3.84, "rev-vdW-DF2": -3.19}, {"member": "SnO2 (P4_2/mnm)", "note": "The shift of VASP's values is 0.43 eV upwards. The 4f electrons of Er are held in the core, in the metal too, which may move all these values alike by some tenths of an eV. Its 4f electrons are held in the core. In DD-RSH-CAM a state came from a start with a further trapped hole, which r²SCAN wasn't given.", "r²SCAN": -2.62, "HSE06": -2.78, "rev-vdW-DF2": -2.39}, {"member": "Zn2SnO4 (P4_122)", "note": "The shift of VASP's values is 0.46 eV upwards. The 4f electrons of Er are held in the core, in the metal too, which may move all these values alike by some tenths of an eV. Its 4f electrons are held in the core.", "r²SCAN": -2.69, "HSE06": -2.65, "rev-vdW-DF2": -2.49}], "agreement": {"margin": 0.1, "all methods": {"on_each_member's_sign": {"agree": 3, "disagree": 0}, "on_each_pair's_order": {"agree": 2, "disagree": 0, "too_close_to_tell": 1}}, "rev-vdW-DF2 against HSE06": {"on_each_member's_sign": {"agree": 3, "disagree": 0}, "on_each_pair's_order": {"agree": 2, "disagree": 0, "too_close_to_tell": 1}, "mean_difference": 0.4, "mean_absolute_difference_as_percent_of_the_mean_size": 12.9, "mean_absolute_difference_in_changes_between_members_as_percent_of_their_mean_size": 41.2}, "r²SCAN against HSE06": {"on_each_member's_sign": {"agree": 2, "disagree": 0}, "on_each_pair's_order": {"agree": 0, "disagree": 0, "too_close_to_tell": 1}, "mean_difference": 0.06, "mean_absolute_difference_as_percent_of_the_mean_size": 3.7, "mean_absolute_difference_in_changes_between_members_as_percent_of_their_mean_size": 153.8}}}]}